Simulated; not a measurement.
{"formula": "Nb3Si", "space_group": "P4_2/n", "property": "surface energy and work function", "of": {"face": "(1 0 0)", "termination": "Nb, with Si at 0.08 Å beneath it as cut"}, "method": {"name": "r²SCAN on a slab", "program": "dft", "known_error": "In our r²SCAN tests, work functions were 0.2 eV too low on average and up to 0.7 (37 faces of 16 crystals), and five elements' mean surface energies within 21% of measurement; compounds' are untested."}, "notes": ["The surface stress is rough: in our test on one face of a metal, it went from 0.8 to 1.9 N/m with the mesh and the thickness.", "The cut breaks 33.8 Nb–Nb (2.84 to 3.18 Å) and 18.8 Nb–Si (2.58 to 2.85 Å) bonds per nm², for the two new faces together.", "The slab is bare and stoichiometric. A learned potential (PET-OMat) chose its cut and starting positions, from which r²SCAN relaxed it. A reconstruction may have been missed, and no other thickness was tried."], "values": {"surface_energy_J_per_m2": 2.65, "work_function_eV": 3.94, "tensile_surface_stress_averaged_over_directions_N_per_m": 3.1, "outer_atoms_move_out_from_slab_middle_A": {"Nb": -0.26}}, "structure": {"origin_choice": 2, "cell": {"a": 10.227, "c": 5.206}, "sites": [["Nb", "8g", 0.0363, 0.5602, 0.2351], ["Nb", "8g", 0.1042, 0.2336, 0.0239], ["Nb", "8g", 0.153, 0.6652, 0.7158], ["Si", "8g", 0.0443, 0.2217, 0.5303]], "relaxed_in": "r²SCAN", "starting_structure": "a measured one from the Crystallography Open Database", "slab": {"atoms": 32, "thickness_A": 10.2, "surface_cell": {"a": 5.21, "b": 10.23, "gamma": 90.0}}}, "ground_state": {"method": "r²SCAN", "program": "dft", "energy_above_hull_meV_per_atom": 11, "magnetic_order": "none"}, "run_times": {"this_property": ["The learned potential PET-OMat, first guess at the structure, which DFT may not use (32 atoms): 9 s on 4 vCPUs (AMD EPYC).", "The learned potential PET-OMat, screening and relaxations of candidate slabs, 4 runs: from 46 s (at most 112 atoms, 1 face) to 4.2 min (at most 186 atoms, 2 faces) on 16 vCPUs, summing to 8.3 min.", "r²SCAN relaxation in a fixed cell, 4 runs (cell with vacuum, 7 steps): from 2.0 min (32 atoms, 28 k-points) to 19 min (64 atoms, 16 k-points) on 16 vCPUs, summing to 33 min.", "r²SCAN single point, 7 runs: from 33 s (32 atoms, 468 k-points) to 6.3 min (64 atoms, 44 k-points, cell with vacuum) on 16 vCPUs, summing to 18 min.", "Together these used 16 vCPU-hours.", "These runs were for 4 cuts of its faces together."]}}